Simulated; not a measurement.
{"formula": "Nb5VSb2", "space_group": "P-4m2", "property": "plasma frequency and Fermi velocity", "method": {"name": "r²SCAN", "program": "The DFT code and BoltzTraP2 26.3.1", "known_error": "In our tests on 28 metals, its plasma frequencies missed the measured ones by 13% in the median and were mostly too high, most of all in the magnets Fe and FeSn, at 1.7 and 2.6 times the measured."}, "notes": ["BoltzTraP2 interpolated the bands from 2275 irreducible k-points. The sums over the Fermi surface are at 300 K, without spin–orbit coupling. The plasma frequency is Drude's, unscreened. All electrons are taken to have one mean free path λ, which isn't calculated. Correlations that make electrons heavier are left out."], "structure": {"cell": {"a": 5.242, "c": 5.204}, "sites": [["Nb", "1a", 0, 0, 0], ["Nb", "4k", 0.2501, 0.5, 0.2475], ["V", "1d", 0, 0, 0.5], ["Sb", "2g", 0, 0.5, 0.7433]], "relaxed_in": "r²SCAN", "starting_structure": "a calculated one from the Open Quantum Materials Database"}, "values": {"plasma_frequency_eV": 2.17, "rms_fermi_velocity_1e5_m_per_s": 3.01, "resistivity_times_mean_free_path_1e-16_ohm_m2": 33.7, "lowest_plasma_frequency_eV": 2.06, "highest_plasma_frequency_eV": 2.22, "resistivity_times_mean_free_path_along_best_axis_1e-16_ohm_m2": 33.1, "resistivity_times_mean_free_path_along_worst_axis_1e-16_ohm_m2": 34.9}, "ground_state": {"method": "r²SCAN", "program": "dft", "energy_above_hull_meV_per_atom": 31, "magnetic_order": "none"}, "notes_on_the_results": {"notes": ["The plasma frequency is 2.22 eV in the ab plane and 2.06 along c, with a root mean square of 2.17. On their own k-mesh, these sums have 0.36 states per eV and atom at the Fermi level.", "The resistivity times λ is 33.1 × 10⁻¹⁶ Ω m² in the ab plane and 34.9 along c, with a harmonic mean of 33.7."]}, "run_times": {"this_property": ["r²SCAN single point with band energies, 2 runs (8 atoms, 320 k-points): 18 s (bands at 63 k-points) and 23 s (bands at 150 k-points) on 4 vCPUs (AMD EPYC).", "r²SCAN single point with band energies, 8 runs (8 atoms, 320 k-points): from 11 s (bands at 360 k-points) to 57 s (bands at 320 k-points) on 16 vCPUs, summing to 3.7 min.", "BoltzTraP2, band interpolation and Boltzmann transport, 5 runs (8 atoms, 10 bands): from 4 s (63 irreducible k-points) to 66 s (2,275 irreducible k-points) on 4 vCPUs (AMD EPYC), summing to 95 s.", "Together these used 69 vCPU-minutes."]}}